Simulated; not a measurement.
{"formula": "RbLiPbBr4", "space_group": "P2_1/m", "property": "refractive index and optical absorption", "method": {"name": "r²SCAN+rVV10 by independent particles, moved to HSE06's gap, without excitons, local fields, phonons or spin–orbit coupling", "program": "dft", "known_error": "In our tests on 54 crystals with direct gaps over 1.2 eV, it missed the refractive index measured below the gap by 3% on average, while Abbe numbers were about a quarter too high, and absorption near the edge was often only half the measured."}, "notes": ["If p, d or f levels of Pb form a band edge, spin–orbit coupling mixes them, which can brighten a weak or forbidden transition, though not one that parity forbids, and can shrink the spread between polarisations.", "The onsets share the error of HSE06's gap. In our tests on ten halides of Tl or Pb, HSE06 without spin–orbit coupling missed the measured gap by 0.3 eV on average, either way.", "If this is a halide perovskite, its gap with the coupling is far too narrow: in our tests by 0.5 eV with germanium, and in static cubic cells by 1.1 to 2.1 with tin and 1.5 with lead.", "Coordinates of k are in the reciprocal axes of the conventional cell.", "The remaining notes are on the crystal's structure and ground state.", "Without spin–orbit coupling, the gap in r²SCAN+rVV10 of a halide of Tl or Pb is typically about 10% too narrow.", "With spin–orbit coupling a gap in r²SCAN+rVV10 is usually too narrow, so it needn't be nearer the real one than the gap without."], "caution": "Some of these results are doubtful; see the notes after them.", "values": {"refractive_index_at_long_wavelengths": 1.94, "electronic_permittivity": 3.77, "refractive_index_at_589_nm": 2.01, "refractive_index_at_589_nm_by_polarisation": {"along b": 1.96, "nearly perpendicular to the bc plane": 2.01, "at 9° from c": 2.05}, "birefringence_at_long_wavelengths": 0.087, "birefringence_at_589_nm": 0.095, "abbe_number": 20, "onset_of_direct_absorption_at_1_per_μm_eV": 4.39, "onset_above_band_gap_eV": 0.07, "onset_of_direct_absorption_at_10_per_μm_eV": 4.73, "direct_absorption_at_589_nm_per_μm": 0, "efficiency_of_an_ideal_solar_cell_0.5_μm_thick_by_direct_absorption_percent": 0.0}, "structure": {"cell": {"a": 6.964, "b": 7.247, "c": 9.237, "beta": 109.35}, "sites": [["Rb", "2e", 0.251, 0.25, 0.4401], ["Li", "2e", 0.7218, 0.25, 0.8155], ["Pb", "2e", 0.2707, 0.25, 0.9448], ["Br", "2e", 0.9198, 0.25, 0.6415], ["Br", "2e", 0.9374, 0.25, 0.0836], ["Br", "4f", 0.4782, 0.5071, 0.7747]], "relaxed_in": "r²SCAN+rVV10", "starting_structure": "a calculated one from the Alexandria database"}, "ground_state": {"method": "r²SCAN+rVV10", "program": "dft", "energy_above_hull_meV_per_atom": 34, "magnetic_order": "none"}, "notes_on_the_results": {"notes": ["Every transition is moved up by 0.53 eV, which makes the least direct gap 4.38 eV, as in HSE06. The band gap in HSE06 is 4.31 eV, and without phonons nothing is absorbed between the two.", "The transition across r²SCAN+rVV10's least direct gap, at a point near k = (0, 0.34, 0.5), is weak: its Kane energy 2|p|²/m is 0.58 eV, as a mean over polarisations. The first transition at that point whose mean Kane energy is 1 eV or more lies 0.59 eV higher.", "Some polarisation reaches 1 per μm at 4.38 eV, and at 4.64 eV all of them do, a spread of 0.25 eV. The first polarisation lies along b and the last at 38° from c, 90° apart.", "Up to 11 eV, the mean ε₂, smoothed by 0.1 eV, has a peak of 7.3 at 5.5 eV.", "Spin–orbit coupling, which is left out, narrows the least direct gap by 0.67 eV, and may move the onsets by as much."]}, "run_times": {"this_property": ["HSE06 single point with band energies (14 atoms, 18 k-points, bands at 8 k-points): 32 s on 16 vCPUs (Intel Xeon).", "r²SCAN+rVV10 single point with independent-particle optics (14 atoms, 40 k-points, 131 bands, k·p interpolation between the k-points): 1.7 min on 4 vCPUs (Intel Xeon).", "r²SCAN+rVV10 single point with independent-particle optics (14 atoms, 40 k-points, 1 k-point for the optics, 37 empty bands): 47 s on 4 vCPUs (Intel Xeon).", "Together these used 19 vCPU-minutes."]}}